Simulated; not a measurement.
{"formula": "Co3Ga", "space_group": "Fm-3m", "property": "surface energy and work function", "of": {"face": "(1 0 0)", "termination": "half a plane of Co, with CoGa at 1.42 Å beneath it as cut"}, "method": {"name": "r²SCAN on a slab", "program": "dft", "known_error": "In our r²SCAN tests on four faces of Fe and Ni, work functions were 0.25 to 1.0 eV too low, and Fe's mean surface energy matched measurement; other magnets' are untested."}, "notes": ["The slab was started in the crystal's magnetic order, and no other was tried at the face.", "The surface stress is rough: in our test on one face of a metal, it went from 0.8 to 1.9 N/m with the mesh and the thickness.", "The moments are sizes, for each element's outermost atoms, however deep those lie. Each is within a sphere whose radius is about 0.4 of its atom's shortest bond, so a change in that bond at the face changes the value by that alone.", "The cut leaves half of one plane on each side, and a face that ends in a whole plane can have very different values.", "The cut breaks 49.7 Co–Co (2.46 to 2.84 Å) and 37.3 Co–Ga (2.46 to 2.84 Å) bonds per nm², for the two new faces together.", "The slab is bare and stoichiometric. A learned potential (PET-OMat) chose its cut and starting positions, from which r²SCAN relaxed it. A reconstruction may have been missed, and no other thickness was tried.", "The remaining notes are on the crystal's structure and ground state.", "r²SCAN puts the magnetic metals Cr, Fe and Co too low in energy beside many of their compounds, so one that has been made can seem unstable, most of all where that element is among its competing phases.", "r²SCAN can give a metal moments that are too large, or that the real one lacks, and can choose the wrong order."], "caution": "Some of these results are doubtful; see the notes after them.", "structure": {"cell": {"a": 5.674}, "sites": [["Co", "4a", 0, 0, 0], ["Co", "8c", 0.25, 0.25, 0.25], ["Ga", "4b", 0.5, 0.5, 0.5]], "relaxed_in": "r²SCAN", "starting_structure": "a calculated one from the Alexandria database", "slab": {"atoms": 32, "thickness_A": 11.3, "surface_cell": {"a": 4.01, "b": 8.02, "gamma": 90.0}}}, "values": {"surface_energy_J_per_m2": 2.29, "work_function_eV": 4.65, "tensile_surface_stress_averaged_over_directions_N_per_m": 1.6, "outer_atoms_move_out_from_slab_middle_A": {"Co": {"least": -0.57, "greatest": -0.46}}, "moment_within_spheres_of_topmost_atoms_μB": {"Co": 1.96}, "their_moment_within_spheres_in_the_crystal_μB": {"Co": 1.61}}, "ground_state": {"method": "r²SCAN", "program": "dft", "energy_above_hull_meV_per_atom": 11, "magnetic_order": "ferromagnetic"}, "notes_on_the_results": {"notes": ["Relaxing moves Ga atoms by up to 1.6 Å, so the values are of a face that has rearranged, and may no longer end as it was cut.", "Another cut of this face gives 2.33 J/m², as the mean of its two sides.", "The remaining notes are on the crystal's structure and ground state.", "Learned potentials relaxed some other structures of this formula and put them higher, and DFT didn't calculate them, so one may still be lower."]}, "run_times": {"this_property": ["The learned potential PET-OMat, first guess at the structure, which DFT may not use (4 atoms): 13 s on 4 vCPUs (AMD EPYC).", "The learned potential PET-OMat, screening and relaxations of candidate slabs, 3 runs (at most 96 atoms): from 29 s (1 face) to 77 s (7 faces) on 16 vCPUs, summing to 2.3 min.", "r²SCAN relaxation in a fixed cell, 6 runs (spin-polarised, cell with vacuum): from 43 s (16 atoms, 81 k-points, 5 steps) to 3.6 min (32 atoms, 54 k-points, 5 steps) on 16 vCPUs (Intel Xeon), summing to 10 min.", "r²SCAN single point, 8 runs (spin-polarised): from 35 s (16 atoms, 196 k-points, cell with vacuum) to 4.0 min (32 atoms, 112 k-points, cell with vacuum) on 16 vCPUs (Intel Xeon), summing to 18 min.", "r²SCAN single point, 3 runs (4 atoms, spin-polarised): from 82 s (3,920 k-points) to 4.6 min (4,508 k-points) on 4 vCPUs (Intel Xeon), summing to 9.2 min.", "Together these used 8.8 vCPU-hours.", "These runs were for 6 cuts of its faces together."]}}